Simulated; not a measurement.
{"formula": "Tl4SnS3", "space_group": "P4/ncc", "property": "Mössbauer parameters", "of": {"nucleus": "119Sn"}, "method": {"name": "r²SCAN+rVV10", "program": "dft", "known_error": "In our tests its isomer shifts missed 27 measured ones by 0.12 mm/s on average, and its splittings were typically a quarter off, and too large for tin(II)."}, "notes": ["The parameters are for atoms at rest. Velocities are for the γ ray of 23.87 keV. The splitting has the sign of eQVzz, for the excited level's tabulated quadrupole moment Q of −132 mb (Stone, IAEA, INDC(NDS)-0833, 2021).", "The isomer shift is against CaSnO₃ or SnO₂, from the density at the nucleus by a straight line that is fitted to the measured shifts of 27 sites. How well it ranks similar crystals hasn't been tested.", "Spin–orbit coupling is left out, which can move the gradients at and beside Tl and Sn. In our tests it moved some heavy elements' by next to nothing, and Bi's in Bi₂Se₃ by over half.", "The remaining notes are on the crystal's structure and ground state.", "Without spin–orbit coupling, a narrow gap in r²SCAN+rVV10 of a compound of Sb, Te, Hg or Tl can be too wide as well as too narrow.", "With spin–orbit coupling a gap in r²SCAN+rVV10 is usually too narrow, so it needn't be nearer the real one than the gap without."], "caution": "The crystal's structure or ground state is in some doubt; see the notes after the results.", "structure": {"origin_choice": 2, "cell": {"a": 7.972, "c": 13.669}, "sites": [["Tl", "16g", 0.0948, 0.6019, 0.1019], ["Sn", "4c", 0.25, 0.25, 0.24], ["S", "4c", 0.25, 0.25, 0.4234], ["S", "8f", 0.0826, 0.9174, 0.25]], "relaxed_in": "r²SCAN+rVV10", "starting_structure": "a calculated one from the Materials Project"}, "values": {"sites": {"Sn": {"isomer_shift_mm_per_s": 3.3, "quadrupole_splitting_mm_per_s": 2.02, "Vzz_1e21_V_per_m2": -24.4, "asymmetry": 0, "Vzz_axis": "along c (towards a neighbouring S)"}}}, "ground_state": {"method": "r²SCAN+rVV10", "program": "dft", "energy_above_hull_meV_per_atom": 28, "magnetic_order": "none"}, "notes_on_the_results": {"notes": ["By Löwdin's projections, Sn's valence shell holds 1.70 s and 1.74 p electrons, of which the p orbital along the axis of Vzz holds 0.70 electrons, and the two across it 0.52 each on average. These counts move charge from anions to cations, so they compare only between sites with like neighbours, and to about 0.03 electron. In our tests an imbalance of under 0.2 electron followed the gradient poorly. In a few test crystals an s electron was worth about +3.6 mm/s of shift, and a p electron −0.4.", "The remaining notes are on the crystal's structure and ground state.", "The ground state's band edges weren't searched for again with spin–orbit coupling, so its gap with that may be too wide."]}, "run_times": {"this_property": ["r²SCAN+rVV10 single point with electric field gradients (32 atoms, 75 k-points): 17 s on 16 vCPUs (AMD EPYC).", "r²SCAN+rVV10 single point (32 atoms, 75 k-points): 30 s on 16 vCPUs (AMD EPYC).", "Together these used 13 vCPU-minutes."]}}